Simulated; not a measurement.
{"formula": "ZnNiGe2O6", "space_group": "P2_1/c", "property": "effective masses", "method": {"name": "r²SCAN+U without spin–orbit coupling or phonons, as the bare bands' conductivity masses, averaged over each edge's carriers at 300 K", "program": "The DFT code and BoltzTraP2 26.3.1"}, "notes": ["A carrier's mass is the harmonic mean over directions.", "The distance to the next band is the least at one k-point, among the states within 0.1 eV of the edge.", "The moments are held in their order, which a real crystal may have lost at 300 K. Another order, even of nearly the same energy, can halve or double a heavy mass.", "Values are capped at 50 mₑ. A heavier mass is only rough, and the interpolation's noise can make it far too light.", "These masses can depend strongly on the U, and with the same U two codes differed by a quarter in one of our tests. Real carriers in such a crystal may hop as small polarons, which are left out.", "Coordinates of k are in the reciprocal axes of the conventional cell.", "The remaining notes are on the crystal's structure and ground state.", "In our tests on oxides of divalent Mn or Ni, the gap in r²SCAN with a U was mostly too narrow, by up to 1.8 eV.", "r²SCAN+U can choose the wrong magnetic order, or give one to a crystal that really has none."], "caution": "Some of these results are doubtful; see the notes after them.", "values": {"electron_mass_mₑ": 0.33, "electron_masses_by_direction_mₑ": {"at 24° from c": 0.32, "at 5° from [101]": 0.34, "along b": 0.35}, "electron_density_of_states_mass_mₑ": 0.33, "effective_density_of_conduction_states_at_300_K_per_cm3": 4.7e+18, "conduction_bottom_at": "Γ", "distance_to_the_next_conduction_band_of_its_spin_eV": 1.6, "hole_mass_mₑ": 4.0, "hole_masses_by_direction_mₑ": {"along c": 1.5, "along b": 13, "normal to the bc plane": "over 50"}, "hole_density_of_states_mass_mₑ": 5.8, "effective_density_of_valence_states_at_300_K_per_cm3": 3.5e+20, "valence_top_at": "zone-boundary point k = (0.5, 0, 0)", "distance_to_the_next_valence_band_of_its_spin_eV": 0.07}, "structure": {"cell": {"a": 9.62, "b": 9.019, "c": 5.367, "beta": 102.84}, "sites": [["Zn", "4e", 0.2437, -0.0026, 0.4546], ["Ni", "4e", 0.247, 0.1583, 0.9626], ["Ge", "4e", 0.0579, 0.6618, 0.3262], ["Ge", "4e", 0.4552, 0.6568, 0.7464], ["O", "4e", 0.1128, 0.6817, 0.6656], ["O", "4e", 0.129, 0.1653, 0.243], ["O", "4e", 0.1394, 0.5083, 0.2323], ["O", "4e", 0.3594, 0.1645, 0.6825], ["O", "4e", 0.3749, 0.015, 0.2045], ["O", "4e", 0.3818, 0.7138, 1.0074]], "relaxed_in": "r²SCAN+U (U = 2.4 eV on Ni)", "starting_structure": "a calculated one from the Materials Project"}, "ground_state": {"method": "r²SCAN+U", "program": "dft", "energy_above_hull_meV_per_atom": 53, "magnetic_order": "antiferromagnetic"}, "notes_on_the_results": {"notes": ["The valence band comes within 0.02 eV of its top at Γ too.", "Holes, whose edge lies at the zone-boundary point k = (0.5, 0, 0): 1.49 mₑ along c, 12.7 along b and 330 normal to the bc plane, with a harmonic mean of 3.99. Their band comes within 0.02 eV of that edge at Γ, where the gap counts as direct. Their density-of-states mass, with all bands and valleys, is 5.83 mₑ. At the edge's own wavevector, the next band of its spin lies 0.29 eV lower. Among the states within 0.1 eV of the edge, that vertical distance falls to about 0.07 eV.", "The remaining notes are on the crystal's structure and ground state.", "Another structure of this formula, one from the Materials Project in space group C2/c, lies 6 meV per atom below the crystal."], "on_the_method": {"known_error": "We have no test on magnets or on bands as narrow as its holes', whose masses depend strongly on the functional and the U, and whose real carriers often hop as small polarons."}}, "run_times": {"this_property": ["r²SCAN+U single point with band energies, 8 runs (40 atoms, 84 k-points, spin-polarised): from 82 s (bands at 51 k-points) to 16 min (bands at 257 k-points) on 16 vCPUs, summing to 50 min.", "BoltzTraP2, band interpolation and Boltzmann transport (40 atoms, 12 bands, 606 irreducible k-points): 21 s on 4 vCPUs (Intel Xeon).", "Together these used 13 vCPU-hours."]}}